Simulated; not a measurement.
{"formula": "Ce2PmHoN4", "space_group": "P2/m", "property": "relaxed structure and formation energy", "method": {"name": "r²SCAN", "program": "our DFT code", "known_error": "On compounds of trivalent lanthanides with 4f in the core in our tests, it missed measured volumes by 1.5% and five formation enthalpies by 0.1 eV per atom on average. Its competing phases and elements may have used any of our builds. Put on one zero, their energies agreed within 0.13 meV per atom in nine of ten, but about one magnetic run in fifty ended in another state."}, "notes": ["A learned potential took the relaxation's first steps, and DFT finished it. No distortion of lower symmetry was looked for, except any that an order of spins or orbitals brings, so the crystal may be unstable against one.", "The hull is built from a list of measured and predicted phases of these elements, in the same method. Most of those were relaxed by a learned potential and then loosely by DFT, which in a few left the potential's cell as it was.", "The density takes Pm's mass number as 145.", "The states at the Fermi level are averaged over about 0.1 eV.", "A label such as Ce1 counts that element's sites, in the structure's order.", "Our list of phases has no other structure of this formula, so none was compared.", "Pm and Ho are calculated as trivalent, with their 4f electrons held in the core, so those moments and levels are left out. Their PAW files are pslibrary's, regenerated with an added f projector that was set by agreement with VASP.", "Holding 4f in the core leaves false steps in formation energy from one lanthanide to the next. The energy above the hull mostly cancels these steps. r²SCAN leaves the 4f electron of trivalent Ce at the Fermi level, which can make an insulator a metal. A partly filled 4f shell has several states in r²SCAN, and a calculation can end in one that is up to 0.1 eV per atom above the lowest. A frozen 4f shell overstates the lanthanides' contraction.", "Promethium has no stable isotope, so this crystal is radioactive.", "r²SCAN can give a metal moments that are too large, or that the real one lacks, and can choose the wrong order.", "The moment on Ce is the spin alone, without the orbital moment, which opposes the spin and is usually larger."], "values": {"formation_energy_eV_per_atom": -1.767, "energy_above_hull_meV_per_atom": 19, "band_gap_eV": 0.0, "states_at_fermi_level_per_eV_per_atom": 0.48, "unenhanced_sommerfeld_coefficient_mJ_per_K2_per_mol_of_atoms": 1.12, "density_g_per_cm3": 8.47, "volume_Å3_per_atom": 15.84, "magnetic_order_without_the_4f_moments_of_Pm_and_Ho": "antiferromagnetic", "kind_of_order_is_decided_in_this_method": true, "net_moment_without_the_4f_moments_of_Pm_and_Ho_μB_per_formula_unit": 0.0, "dimensions_of_bonding": 3, "is_polar": false, "nearest_neighbours_Å": {"Ce–N": 2.48, "Ho–N": 2.48, "Pm–N": 2.54}, "neighbours": {"Ce1": "6 N at 2.54 Å, 6 Ce at 3.55 Å, 4 Pm at 3.55 Å and 2 Ho at 3.56 Å [CeN₆ octahedron]", "Ce2": "6 N at 2.48 Å, 6 Ce at 3.55 Å, 4 Ho at 3.55 Å and 2 Pm at 3.56 Å [CeN₆ octahedron]", "Pm": "6 N at 2.54 Å, 2 Pm at 3.55 Å, 6 Ce (4 at 3.55 and 2 at 3.56 Å) and 4 Ho at 3.55 Å [PmN₆ octahedron]", "Ho": "6 N at 2.48 Å, 2 Ho at 3.55 Å, 6 Ce (4 at 3.55 and 2 at 3.56 Å) and 4 Pm at 3.55 Å [HoN₆ octahedron]", "N1": "1 Ho at 2.48 Å, 3 Ce (2 at 2.48 and 1 at 2.54 Å) and 2 Pm at 2.54 Å", "N2": "3 Ce (1 at 2.48 and 2 at 2.54 Å), 2 Ho at 2.48 Å and 1 Pm at 2.54 Å"}, "lowest_mixture_of_other_formulas": [{"formula": "CePmN2", "space_group": "R-3m", "share_of_atoms": 0.5, "formation_energy_eV_per_atom": -1.7, "structure_is_by_analogy": true}, {"formula": "CeN", "space_group": "Fm-3m", "share_of_atoms": 0.25, "formation_energy_eV_per_atom": -1.7, "structure_is_from": "the Materials Project"}, {"formula": "HoN", "space_group": "Fm-3m", "share_of_atoms": 0.25, "formation_energy_eV_per_atom": -2.043, "structure_is_from": "the Materials Project"}], "energy_above_that_mixture_meV_per_atom": 19}, "structure": {"cell": {"a": 6.151, "b": 3.548, "c": 6.154, "beta": 109.38}, "sites": [["Ce", "1a", 0, 0, 0], ["Ce", "1f", 0, 0.5, 0.5], ["Pm", "1e", 0.5, 0.5, 0], ["Ho", "1g", 0.5, 0, 0.5], ["N", "2m", 0.247, 0, 0.7408], ["N", "2n", 0.2526, 0.5, 0.2587]], "relaxed_in": "r²SCAN", "before_relaxation": {"source": "a calculated one from the Alexandria database", "space_group": "P2/m", "cell": {"a": 6.141, "b": 3.55, "c": 6.155, "beta": 109.48}, "sites": [["Ce", "1a", 0, 0, 0], ["Ce", "1f", 0, 0.5, 0.5], ["Pm", "1e", 0.5, 0.5, 0], ["Ho", "1g", 0.5, 0, 0.5], ["N", "2m", 0.2432, 0, 0.7408], ["N", "2n", 0.2485, 0.5, 0.2559]]}}, "notes_on_the_results": {"notes": ["Through its 6 N, Ce1 shares edges with 6 Ce, 4 Pm and 2 Ho, and corners with 6 Ho. Through its 6 N, Ce2 shares edges with 6 Ce, 2 Pm and 4 Ho, and corners with 6 Pm. Through its 6 N, Pm shares edges with 6 Ce, 2 Pm and 4 Ho, and corners with 6 Ce. Through its 6 N, Ho shares edges with 6 Ce, 4 Pm and 2 Ho, and corners with 6 Ce.", "The formation energy is relative to fcc Ce, double hcp Pm, hcp Ho (taken without spin, though weak 5d moments would lower that metal by about 20 meV per atom in r²SCAN with 4f frozen) and N₂ molecules."]}, "run_times": {"relaxation_and_ground_state": ["The learned potential PET-OMat, first guess at the structure, which DFT may not use (8 atoms): 7 s on 4 vCPUs (AMD EPYC).", "Our DFT code, r²SCAN single point, 9 runs (8 atoms): from 15 s (250 k-points, light settings) to 25 s (256 k-points, spin-polarised, light settings) on 4 vCPUs (Intel Xeon), summing to 3.4 min.", "Our DFT code, r²SCAN single point, 12 runs (spin-polarised): from 13 s (16 atoms, 140 k-points, light settings) to 59 s (16 atoms, 336 k-points) on 16 vCPUs (Intel Xeon), summing to 5.8 min.", "Our DFT code, r²SCAN relaxation (8 atoms, 324 k-points, spin-polarised, 6 steps): 38 s on 16 vCPUs (Intel Xeon).", "Our DFT code, r²SCAN single point (8 atoms, 250 k-points, spin-polarised, light settings): 65 s on 4 vCPUs (Intel Xeon).", "Our DFT code, r²SCAN single point, 2 runs (spin-polarised, light settings): 51 s (16 atoms, 120 k-points) and 60 s (32 atoms, 64 k-points) on 16 vCPUs (Intel Xeon).", "Our DFT code, r²SCAN single point with band energies (16 atoms, 336 k-points, bands at 270 k-points, spin-polarised): 86 s on 16 vCPUs (Intel Xeon).", "Together these used 2.9 vCPU-hours."]}}